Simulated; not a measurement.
{"formula": "C", "crystal": "diamond", "space_group": "Fd-3m", "property": "how much a point defect lowers the lattice thermal conductivity", "of": {"defect": "Ti on C's site", "site": "8a (0.125, 0.125, 0.125)", "charge": 0, "unpaired_electrons": 0, "guest's_distance_from_that_site_in_r²SCAN_Å": 0.48, "masses_amu": {"Ti": 47.9, "C": 12.0}, "1e20_per_cm3_as_percent_of_the_atoms": 0.056}, "series": ["Defects on C's site in diamond, at a charge of 0, as scatterers of heat", "Ti on C's site in diamond, at each charge, as a scatterer of heat", "Ti on C's site in different crystals, at a charge of 0, as a scatterer of heat"], "method": {"programs": "VASP 6.6.1 for the forces, phono3py 4.13 for three-phonon scattering and the Boltzmann equation, FourPhonon 1.3 for four-phonon scattering, and our own scripts for the sum over the three lowest branches, isotope scattering (by Tamura's formula), relaxations, force constants and T-matrix", "steps": ["The defect's spin and starting structure were taken from a separate search of ours in VASP, among several structures. By that search's energies in r²SCAN, set against HSE06's band edges, this is its stable charge for Fermi levels from 0.3 to 4.24 eV above the valence-band top, in a gap of 5.3 eV.", "It was relaxed in r²SCAN in supercells of 64 and 216 sites, and from r²SCAN's structure in HSE06 and in PBEsol in 64, each at that method's own lattice constants. Since one k-point can distort a defect in the small supercell, r²SCAN relaxed it there with 4 symmetric ones, and the force that one alone then leaves was taken out of the other two methods' relaxations. Its distances and stretching constants are given for the large supercell in r²SCAN, and for the small one in the other two.", "In each of those, force constants were calculated for the guest and its first neighbours, and for any far-moved or spin-bearing atoms and their neighbours, by moves of ±0.02 Å, with symmetry used for equivalent atoms. In r²SCAN's small supercell that was done for the nearest 20 atoms, out to about the second neighbours, and every method takes the outer ones' part from there. HSE06 and PBEsol take the change from the small supercell to the large one from r²SCAN. Further out, to about 7 Å, the change in the force constants comes from the defect's strain and the pure crystal's third-order constants.", "Each phonon's rate of scattering is the T-matrix's, which holds to all orders for one defect in an endless crystal (after Mingo and others, 2010). It's averaged over the defect's orientations, multiplied by the concentration, and added to the phonon's other rates. A rate that is given for a frequency is a weighted mean over the phonons within about 12% of it, each scaled to it as the fourth power (or within about 20% and as the square, for the pure crystal's). So near a sharp resonance it can be far from the rate at that very frequency. Mass and bonds interfere, so their separate parts don't add up to the whole. A resonance here is a frequency at which one scattering channel's phase shift rises through an odd multiple of π/2, where that channel scatters as strongly as it can. It may be sharp or very broad, and is counted only if the shift goes on by at least 0.1π before it falls back. The shifts are found with the crystal's spectrum smoothed over about 0.2% of its highest frequency, so a resonance that needs a sharper feature of that spectrum, such as a flat band's edge, isn't counted. In 200 tests on coarser grids of frequencies and wavevectors, 96% gave the same result within 3%. In the others the lowest resonance moved by up to 60%, or was found on only one grid.", "The pure crystal was relaxed in each method, at 0 K and with no thermal expansion. HSE06's was relaxed in r²SCAN with the hybrid's change in the forces and stress added, as found in a supercell of 64 atoms.", "Its harmonic force constants come from moving each atom by ±0.02 Å, in r²SCAN in a supercell of 216 atoms. HSE06's and PBEsol's are those, plus the method's own difference from r²SCAN in 64 atoms. Each supercell has one k-point, away from Γ, and a cutoff of 420 eV.", "Its third- and fourth-order constants were fitted to the forces in small, randomly shaken supercells, in r²SCAN and in PBEsol. HSE06 has no fit of its own. It takes r²SCAN's, with the third order multiplied by 1.06, the ratio of the two methods' cubic forces in one shaken supercell.", "The conductivity is the lattice's alone, with three-phonon, four-phonon and natural isotope scattering, and is a mean over directions unless one is named. Relaxation times were summed over a mesh of 29,791 wavevectors, except in the three lowest branches, which our own script summed over 6,000 distinct ones that crowd towards Γ. There the three- and four-phonon rates are interpolated, with the three-phonon ones near Γ calculated on meshes two and four times as fine. For longer waves than were calculated, both are taken to fall as the square of the frequency. What the full solution of the Boltzmann equation adds to the relaxation times' result was taken from a mesh of 9,261 wavevectors, and the tunnelling between branches was added."], "known_error": "This method missed our pass mark against measurements at 300 K. For 11 impurities that give few free carriers, r²SCAN's added thermal resistivity is typically off by a factor of 1.6, either way, where the mark was 1.5. The worst three are off by 2.5 to 3, and the conductivity itself typically by 22%. Of 21 pairs of their samples that differ clearly, 15 are in the right order. A twelfth impurity gave no result. The change in the force constants is cut off beyond the nearest atoms, in every method alike. Against r²SCAN's own forces for a frozen sound wave, on ten dopants, that put the bonds' part of the scattering off by about 10% in the middle of the acoustic band, and by a typical factor of 1.5 (2.7 at worst) at the lowest frequencies tested, either way. Against published calculations of 12 defects, r²SCAN's added resistivity is within 40% for nine. For three shallow dopants it's about two to four times smaller than theirs, which we haven't explained."}, "results": {"r²SCAN": {"mean_conductivity_at_300_K_W_per_m_K": {"pure": 2250, "1e17 per cm³": 2230, "1e18 per cm³": 2060, "1e19 per cm³": 1340, "1e20 per cm³": 499, "1e21 per cm³": 175}, "defects_per_cm3_that_lower_it_by": {"a tenth": 1.2e+18, "half": 1.6e+19}, "with_1e20_defects_per_cm3": {"fall_at_300_K_percent": 78, "added_thermal_resistivity_at_300_K_m_K_per_kW": 1.6, "conductivity_at_300_K_with_part_of_the_scattering_W_per_m_K": {"the change of mass alone": 670, "the change of the bonds alone": 733}, "other_conductivities_W_per_m_K": {"at 200 K": {"pure": 4770, "with_defects": 941}, "at 400 K": {"pure": 1540, "with_defects": 416}, "at 600 K": {"pure": 964, "with_defects": 361}, "with boundaries that limit free paths to 20 nm, at 300 K": {"pure": 77.9, "with_defects": 59.1}, "with boundaries that limit free paths to 100 nm, at 300 K": {"pure": 314, "with_defects": 146}, "with boundaries that limit free paths to 1000 nm, at 300 K": {"pure": 1220, "with_defects": 262}}, "below_which_half_of_the_heat_is_carried_by_relaxation_times_at_300_K": {"frequency_THz": {"pure": 14}, "free_path_nm": {"pure": 500}}, "mean_scattering_rates_of_phonons_at_300_K_per_ns": {"4 THz": {"by_the_defects": 0.97, "by_their_mass_alone": 0.46, "by_their_bonds_alone": 0.33, "in_the_pure_crystal": 4.3}, "6 THz": {"by_the_defects": 18, "by_their_mass_alone": 3.1, "by_their_bonds_alone": 1.8, "in_the_pure_crystal": 8.7}, "8 THz": {"by_the_defects": 99, "by_their_mass_alone": 17, "by_their_bonds_alone": 6.2, "in_the_pure_crystal": 13}, "12 THz": {"by_the_defects": 170, "by_their_mass_alone": 310, "by_their_bonds_alone": 84, "in_the_pure_crystal": 19}, "16 THz": {"by_the_defects": 150, "by_their_mass_alone": 100, "by_their_bonds_alone": 190, "in_the_pure_crystal": 21}, "24 THz": {"by_the_defects": 140, "by_their_mass_alone": 73, "by_their_bonds_alone": 120, "in_the_pure_crystal": 40}}}, "lowest_resonance": {"frequency_THz": 7.1}, "the_guest's_neighbours": [{"to": "3 C", "distance_Å": 1.8, "stretching_constant_eV_per_Å2": 32.7}, {"to": "1 C", "distance_Å": 2.06, "stretching_constant_eV_per_Å2": 12.9}], "C's_neighbours_in_the_pure_crystal": [{"to": "4 C", "distance_Å": 1.54, "stretching_constant_eV_per_Å2": 13.8}], "principal_stiffnesses_against_moving_that_atom_alone_eV_per_Å2": {"Ti": [18.7, 59.3, 59.3], "C in the pure crystal": [46.2, 46.2, 46.2]}}, "HSE06": {"mean_conductivity_at_300_K_W_per_m_K": {"pure": 2510, "1e17 per cm³": 2490, "1e18 per cm³": 2290, "1e19 per cm³": 1490, "1e20 per cm³": 561, "1e21 per cm³": 195}, "defects_per_cm3_that_lower_it_by": {"a tenth": 1.2e+18, "half": 1.6e+19}, "with_1e20_defects_per_cm3": {"fall_at_300_K_percent": 78, "added_thermal_resistivity_at_300_K_m_K_per_kW": 1.4, "conductivity_at_300_K_with_part_of_the_scattering_W_per_m_K": {"the change of mass alone": 749, "the change of the bonds alone": 835}, "other_conductivities_W_per_m_K": {"at 200 K": {"pure": 5440, "with_defects": 1060}, "at 400 K": {"pure": 1700, "with_defects": 460}, "at 600 K": {"pure": 1060, "with_defects": 397}, "with boundaries that limit free paths to 20 nm, at 300 K": {"pure": 79.3, "with_defects": 60.5}, "with boundaries that limit free paths to 100 nm, at 300 K": {"pure": 323, "with_defects": 151}, "with boundaries that limit free paths to 1000 nm, at 300 K": {"pure": 1300, "with_defects": 276}}, "below_which_half_of_the_heat_is_carried_by_relaxation_times_at_300_K": {"frequency_THz": {"pure": 14}, "free_path_nm": {"pure": 580}}, "mean_scattering_rates_of_phonons_at_300_K_per_ns": {"4 THz": {"by_the_defects": 0.89, "by_their_mass_alone": 0.43, "by_their_bonds_alone": 0.32, "in_the_pure_crystal": 3.3}, "6 THz": {"by_the_defects": 11, "by_their_mass_alone": 2.9, "by_their_bonds_alone": 1.7, "in_the_pure_crystal": 6.9}, "8 THz": {"by_the_defects": 210, "by_their_mass_alone": 15, "by_their_bonds_alone": 5.8, "in_the_pure_crystal": 11}, "12 THz": {"by_the_defects": 170, "by_their_mass_alone": 290, "by_their_bonds_alone": 55, "in_the_pure_crystal": 17}, "16 THz": {"by_the_defects": 150, "by_their_mass_alone": 110, "by_their_bonds_alone": 200, "in_the_pure_crystal": 19}, "24 THz": {"by_the_defects": 140, "by_their_mass_alone": 72, "by_their_bonds_alone": 130, "in_the_pure_crystal": 38}}}, "lowest_resonance": {"frequency_THz": 7.6}, "the_guest's_neighbours": [{"to": "3 C", "distance_Å": 1.78, "stretching_constant_eV_per_Å2": 34.3}, {"to": "1 C", "distance_Å": 2.06, "stretching_constant_eV_per_Å2": 12.9}], "C's_neighbours_in_the_pure_crystal": [{"to": "4 C", "distance_Å": 1.53, "stretching_constant_eV_per_Å2": 15.6}], "principal_stiffnesses_against_moving_that_atom_alone_eV_per_Å2": {"Ti": [20.3, 60.5, 60.5], "C in the pure crystal": [48.9, 48.9, 48.9]}}, "PBEsol": {"mean_conductivity_at_300_K_W_per_m_K": {"pure": 2220, "1e17 per cm³": 2200, "1e18 per cm³": 2040, "1e19 per cm³": 1350, "1e20 per cm³": 516, "1e21 per cm³": 177}, "defects_per_cm3_that_lower_it_by": {"a tenth": 1.3e+18, "half": 1.8e+19}, "with_1e20_defects_per_cm3": {"fall_at_300_K_percent": 77, "added_thermal_resistivity_at_300_K_m_K_per_kW": 1.5, "conductivity_at_300_K_with_part_of_the_scattering_W_per_m_K": {"the change of mass alone": 678, "the change of the bonds alone": 751}, "other_conductivities_W_per_m_K": {"at 200 K": {"pure": 4770, "with_defects": 972}, "at 400 K": {"pure": 1510, "with_defects": 426}, "at 600 K": {"pure": 934, "with_defects": 364}, "with boundaries that limit free paths to 20 nm, at 300 K": {"pure": 79.5, "with_defects": 60.5}, "with boundaries that limit free paths to 100 nm, at 300 K": {"pure": 319, "with_defects": 149}, "with boundaries that limit free paths to 1000 nm, at 300 K": {"pure": 1210, "with_defects": 271}}, "below_which_half_of_the_heat_is_carried_by_relaxation_times_at_300_K": {"frequency_THz": {"pure": 14}, "free_path_nm": {"pure": 490}}, "mean_scattering_rates_of_phonons_at_300_K_per_ns": {"4 THz": {"by_the_defects": 0.98, "by_their_mass_alone": 0.49, "by_their_bonds_alone": 0.36, "in_the_pure_crystal": 4.1}, "6 THz": {"by_the_defects": 10, "by_their_mass_alone": 3.4, "by_their_bonds_alone": 1.9, "in_the_pure_crystal": 8.2}, "8 THz": {"by_the_defects": 250, "by_their_mass_alone": 19, "by_their_bonds_alone": 6.6, "in_the_pure_crystal": 13}, "12 THz": {"by_the_defects": 140, "by_their_mass_alone": 310, "by_their_bonds_alone": 57, "in_the_pure_crystal": 19}, "16 THz": {"by_the_defects": 150, "by_their_mass_alone": 94, "by_their_bonds_alone": 200, "in_the_pure_crystal": 22}, "24 THz": {"by_the_defects": 130, "by_their_mass_alone": 74, "by_their_bonds_alone": 120, "in_the_pure_crystal": 42}}}, "lowest_resonance": {"frequency_THz": 7.8}, "the_guest's_neighbours": [{"to": "3 C", "distance_Å": 1.79, "stretching_constant_eV_per_Å2": 32.3}, {"to": "1 C", "distance_Å": 2.08, "stretching_constant_eV_per_Å2": 11.3}], "C's_neighbours_in_the_pure_crystal": [{"to": "4 C", "distance_Å": 1.54, "stretching_constant_eV_per_Å2": 14.2}], "principal_stiffnesses_against_moving_that_atom_alone_eV_per_Å2": {"Ti": [20.7, 57.1, 57.1], "C in the pure crystal": [45.1, 45.1, 45.1]}}}, "agreement": "At 300 K, 1e20 of these defects per cm³ lower the mean conductivity by 78% in r²SCAN, 78% in HSE06 and 77% in PBEsol. So the methods agree closely on the added resistivity, whose largest value is 1.13 times the smallest. Beside that of the C that it replaces, the guest's mean stiffness is 1% lower in r²SCAN, 4% lower in HSE06 and the same in PBEsol. In every method the changes of mass and of the bonds scatter about equally. The lowest resonance is at 7.1 THz in r²SCAN, 7.6 THz in HSE06 and 7.8 THz in PBEsol.", "structure": {"host": {"cell_in_Å": {"r²SCAN": {"a": 3.561}, "HSE06": {"a": 3.543}, "PBEsol": {"a": 3.555}}, "sites_in_r²SCAN": [["C", "8a", 0.125, 0.125, 0.125]], "origin_choice": 2, "starting_structure": "a measured one from the Crystallography Open Database"}, "the_guest's_place_in_r²SCAN_as_fractions_of_the_cell": [0.047, 0.203, 0.046], "nearby_atoms_in_r²SCAN_in_Å_from_the_guest_with_x_along_a_and_y_in_the_plane_of_a_and_b": [["Ti", 0.0, 0.0, 0.0], ["C", 1.43, 0.77, -0.77], ["C", -0.77, 0.77, 1.44], ["C", -0.77, -1.43, -0.77], ["C", 1.19, -1.19, 1.19], ["C", 0.33, 1.54, -1.54], ["C", -1.54, -0.33, -1.54], ["C", -1.54, 1.54, 0.34], ["C", -0.59, 2.4, -0.59], ["C", -0.59, 0.59, -2.4], ["C", -2.4, 0.59, -0.59], ["C", 0.27, 1.55, 2.13], ["C", 0.27, -2.13, -1.55], ["C", -1.55, -2.13, 0.27], ["C", -1.55, -0.27, 2.13], ["C", 2.13, 1.55, 0.27], ["C", 2.13, -0.27, -1.55]]}, "notes": {"on all the methods": ["These values are for this defect alone, spread at random, with no clusters or precipitates. The higher concentrations may be far more than the crystal can dissolve.", "Spin–orbit coupling is left out.", "In r²SCAN, the added resistivity at 1e20 per cm³ changes by 1.1% without the finest mesh of wavevectors, by relaxation times, and by 0.68% if the second neighbours' own force constants come from the strain alone.", "In the small supercell, one k-point leaves a force of up to 0.37 eV/Å in r²SCAN on the structure that was relaxed with several. So the defect feels its periodic images strongly there, and the other methods' differences from r²SCAN are less sure.", "The pure crystal's own force constants and scattering rates were calculated once beforehand, in 65 core-hours, which the runs below leave out."]}, "run_times": ["r²SCAN relaxation in VASP (64 atoms): 296 s on 32 vCPUs (AMD EPYC).", "r²SCAN relaxation in VASP, 2 runs (64 to 216 atoms): 33 to 571 s each on 16 vCPUs (AMD EPYC, Intel Xeon).", "r²SCAN force constants in VASP, 3 runs (64 to 216 atoms): 516 to 1,539 s each on 16 vCPUs (AMD EPYC, Intel Xeon).", "the change in the force constants, and the supercell's stability, 4 runs: 1 to 2 s each on 4 vCPUs (AMD EPYC, Intel Xeon).", "the T-matrix, and the Boltzmann equation in phono3py, 3 runs: 357 to 367 s each on 16 vCPUs (AMD EPYC).", "the scattering's phase shifts, for any resonances, 3 runs: 69 to 106 s each on 16 vCPUs (AMD EPYC, Intel Xeon).", "HSE06 relaxation in VASP (64 atoms): 210 s on 16 vCPUs (AMD EPYC).", "HSE06 force constants in VASP (64 atoms): 789 s on 16 vCPUs (AMD EPYC).", "PBEsol relaxation in VASP (64 atoms): 53 s on 16 vCPUs (AMD EPYC).", "PBEsol force constants in VASP (64 atoms): 90 s on 16 vCPUs (Intel Xeon)."]}